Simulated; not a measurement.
{"formula": "ZnSnF6", "space_group": "R-3", "property": "point defect", "of": {"defect": "Sn on Zn's site"}, "method": {"name": "HSE06 supercell at one k-point, with the atoms held where r²SCAN left them after a search in PBEsol, and corrected for its size", "program": "VASP 6.6.1, with our DFT code for the band gap and the permittivities, and pydefect 0.10.1 for the correction", "known_error": "This sort of defect wasn't checked systematically, but donors' levels deeper than 0.1 eV were 0.3 eV from measured ones on average, and anion vacancies' 0.5 eV."}, "notes": ["Charges from +2 to 0 were calculated, in a supercell of 64 atoms whose images lie 10.3 Å apart. There, at one mean-value k-point, away from Γ, VASP relaxed ten defect structures with PBEsol, and then, with r²SCAN, the best at each charge that the defect held. A relaxation stops, often at its first step in the second functional, once it is predicted to gain under 4 meV more in the first or 8 meV in the second, and that gain is counted. One that runs out of steps may have up to 50 meV left. The size correction (after Kumagai and Oba) uses a static permittivity of 5.7 to 6.4 by axis.", "VASP then ran HSE06 on three of the defect's structures and on the perfect cell, with the atoms held. Those are the states that were stable in r²SCAN or might become so, and the hybrid hasn't tested any other charge. The valence-band top is the perfect cell's highest level, moved by r²SCAN's step from its k-point to the true top, and the gap of 6.4 eV is HSE06's by our DFT code. These values leave out spin–orbit coupling, which hardly changes the ground state's gap.", "Only the nearest neighbours are listed, so longer bonds may be left out.", "The remaining notes are on the crystal's structure and ground state.", "The gap of a halide in r²SCAN is typically 25 to 35% too narrow, by our tests."], "caution": "Some of these results are doubtful; see the notes after them.", "structure": {"cell": {"a": 5.137, "c": 13.936}, "sites": [["Zn", "3a", 0, 0, 0], ["Sn", "3b", 0, 0, 0.5], ["F", "18f", 0.0037, 0.373, 0.2488]], "relaxed_in": "r²SCAN", "starting_structure": "a calculated one from the Materials Project"}, "values": {"host_band_gap_eV": 6.36, "stable_charges": [2, 0], "further_charges_may_be_stable": true, "transition_levels": [{"charges": "+2/0", "above_valence_band_eV": 4.16, "below_conduction_band_eV": 2.2}]}, "ground_state": {"method": "r²SCAN", "program": "our DFT code", "energy_above_hull_meV_per_atom": 0, "magnetic_order": "none"}, "notes_on_the_results": {"notes": ["As the Fermi level rises through the gap, the defect's charge goes from +2 to 0. (+2/0) lies 4.16 eV above the valence-band top and 2.20 eV below the conduction-band bottom. It takes more than one electron at once (negative U), and there the charge +1 lies 0.13 eV higher. No negative state was found to be stable in the gap.", "Counting from the valence-band top, the study from r²SCAN's energies, in the same gap, has (+2/0) at 4.17 eV.", "At a charge of +2, it has 6 F at 1.98 Å, where Zn had 6 F at 2.02 Å. At a charge of 0, it has 6 F at 2.31 Å, where Zn had 6 F at 2.02 Å.", "No run was made at a negative charge, since the search stops where PBEsol shows no level of the defect's own for more electrons, so such a state isn't ruled out.", "HSE06 often makes so wide a gap too narrow, by a few tenths of an eV or, in the widest, by over 2 eV, so levels may lie further from one edge or both than is given, and one just inside the true gap may be missed."]}, "run_times": {"this_property": ["Our DFT code, r²SCAN single point (8 atoms, 98 k-points): 6 s on 4 vCPUs (AMD EPYC).", "Our DFT code, HSE06 single point (8 atoms, 4×4×4 k-mesh): 11 s on 16 vCPUs (AMD EPYC).", "Our DFT code, r²SCAN single point with band energies (8 atoms, 6×6×6 k-mesh, bands at 4 k-points): 7 s on 4 vCPUs (AMD EPYC).", "Our DFT code, r²SCAN DFPT Γ-point phonons, permittivity and Born charges with their ground state (8 atoms, 98 k-points, further k-points of its own for the field's response): 11 s on 16 vCPUs (AMD EPYC).", "pydefect, finite-size charge corrections, 10 runs: 2 s each on 4 vCPUs, summing to 20 s.", "Its runs, timed or not, include those on the perfect crystal, and the semilocal search for the defect's structures."]}}